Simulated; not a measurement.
{"formula": "V3AsTe3", "space_group": "P6_3/m", "property": "surface energy and band edges", "of": {"face": "(1 1 -2 0)", "termination": "half a plane of As, with V at 0.73 Å beneath it as cut"}, "method": {"name": "r²SCAN on a slab, with HSE06 for the band edges that are marked so", "program": "dft", "known_error": "Magnets with a gap are untested, and on ten faces of other crystals ionisation energies were on average 0.8 eV too low in r²SCAN and 0.4 eV off in HSE06, and up to 1.7 and 1.1 too low."}, "notes": ["Those differ slightly, which adds to the error of any difference between the runs, and can by itself fail a check.", "The slab was started in the crystal's magnetic order, and no other was tried at the face.", "The band edges given are the crystal's own.", "The surface stress is rough: in our test on one face of a metal, it went from 0.8 to 1.9 N/m with the mesh and the thickness.", "The moments are sizes, for each element's outermost atoms, however deep those lie. Each is within a sphere whose radius is about 0.4 of its atom's shortest bond, so a change in that bond at the face changes the value by that alone.", "The cut leaves half of one plane on each side, and a face that ends in a whole plane can have very different values.", "The slab's atoms weren't shaken in DFT, so any distortion that orders the orbitals at the face may have been missed. In our tests with a U on six faces whose ions have a choice of orbitals, shaking lowered two surface energies, by 12 and 23%.", "The slab is bare and stoichiometric. A learned potential (PET-OMat) chose its cut and starting positions, from which r²SCAN relaxed it, with its middle held. A reconstruction may have been missed.", "The values leave out spin–orbit coupling.", "The remaining notes are on the crystal's structure and ground state.", "r²SCAN can choose the wrong magnetic order, or give one to a crystal that really has none."], "caution": "Some of these results are doubtful; see the notes after them.", "values": {"surface_energy_J_per_m2": 0.71, "ionisation_energy_eV": 4.97, "electron_affinity_eV": 4.65, "ionisation_energy_hse06_eV": 5.01, "electron_affinity_hse06_eV": 4.85, "work_function_eV": 4.8, "gap_at_face_eV": 0.0, "tensile_surface_stress_averaged_over_directions_N_per_m": 0.6, "outer_atoms_move_out_from_slab_middle_A": {"As": -0.22}, "moment_within_spheres_of_topmost_atoms_μB": {"V": 1.94}, "their_moment_within_spheres_in_the_crystal_μB": {"V": 1.66}}, "structure": {"cell": {"a": 10.205, "c": 3.775}, "sites": [["V", "6h", 0.5073, 0.1584, 0.25], ["As", "2c", "1/3", "2/3", 0.25], ["Te", "6h", 0.3436, 0.3097, 0.25]], "relaxed_in": "r²SCAN", "starting_structure": "a calculated one, made by putting other elements into a structure from the Materials Project or the Crystallography Open Database and relaxing it with the learned potential PET-OMat", "slab": {"atoms": 56, "thickness_A": 20.4, "surface_cell": {"a": 3.78, "b": 17.67, "gamma": 90.0}}}, "ground_state": {"method": "r²SCAN", "program": "dft", "energy_above_hull_meV_per_atom": 38, "magnetic_order": "antiferromagnetic"}, "notes_on_the_results": {"notes": ["Relaxing moves Te atoms by up to 1.0 Å, so the values are of a face that has rearranged, and may no longer end as it was cut.", "The slab has no gap. That may be because its faces have states of their own, but also because its d or f electrons have filled other orbitals than in the crystal, so all its values are doubtful.", "HSE06 was run on a mesh that is coarse for a slab with no gap, so its band edges are less sure.", "The cut breaks 6.0 V–As (2.55 Å), 6.0 V–Te (2.73 to 2.78 Å) and 6.0 V–V (2.96 Å) bonds per nm², for the two new faces together.", "Another cut of this face gives 0.7 J/m².", "The remaining notes are on the crystal's structure and ground state.", "Without a U, the gap in r²SCAN of a compound with moments on an open d shell can be several times too narrow."]}, "run_times": {"this_property": ["The learned potential PET-OMat, first guess at the structure, which DFT may not use (14 atoms): 8 s on 4 vCPUs (Intel Xeon).", "The learned potential PET-OMat, screening and relaxations of candidate slabs, 3 runs (at most 96 atoms): from 2.5 min (1 face) to 9.4 min (13 faces) on 16 vCPUs (AMD EPYC), summing to 15 min.", "r²SCAN relaxation in a fixed cell, 11 runs (spin-polarised, cell with vacuum): from 1.9 min (28 atoms, 18 k-points, 7 steps) to 7.7 min (70 atoms, 6 k-points, 8 steps) on 16 vCPUs, summing to 48 min.", "r²SCAN single point (70 atoms, 9 k-points, spin-polarised, cell with vacuum): 9 s on one H100 GPU.", "r²SCAN single point, 2 runs (14 atoms, spin-polarised): 2.6 min (126 k-points) and 7.1 min (720 k-points) on 4 vCPUs (Intel Xeon 6975P-C).", "r²SCAN single point, 12 runs (spin-polarised): from 25 s (28 atoms, 12 k-points, cell with vacuum) to 21 min (56 atoms, 60 k-points, cell with vacuum) on 16 vCPUs, summing to 63 min.", "r²SCAN single point with band energies (98 atoms, 9 k-points, bands at 14 k-points, spin-polarised, cell with vacuum): 32 min on 16 vCPUs (Intel Xeon).", "r²SCAN single point with band energies, 2 runs (14 atoms, bands at 1 k-point, spin-polarised): 25 s (24 k-points) and 58 s (72 k-points) on 4 vCPUs (Intel Xeon).", "HSE06 single point with band energies, 2 runs (14 atoms, 24 k-points, bands at 2 k-points, spin-polarised): 3.2 to 5.4 min each on 16 vCPUs (Intel Xeon).", "PBEsol+U single point, 5 runs (14 atoms, 16 k-points, spin-polarised): 26 to 32 s each on 4 vCPUs (AMD EPYC), summing to 2.5 min.", "PBEsol+U search for the lowest filling of the orbitals (14 atoms, 16 k-points, spin-polarised, light settings): 5.8 min on 4 vCPUs (AMD EPYC).", "PBEsol+U single point (14 atoms, 16 k-points, spin-polarised): 47 s on 4 vCPUs (AMD EPYC).", "HSE06 single point, 2 runs (spin-polarised, cell with vacuum): 12 min (42 atoms, 12 k-points) and 19 min (70 atoms, 4 k-points) on 32 vCPUs.", "HSE06 single point, 2 runs (12 k-points, spin-polarised, cell with vacuum): 5.4 min (28 atoms) and 28 min (42 atoms) on 16 vCPUs.", "Together these used 71 vCPU-hours and 9 s of an H100.", "These runs were for 4 cuts of its faces together."]}}